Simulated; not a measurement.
{"step": "Zr(N(CH3)2)4* + H* → Zr(N(CH3)2)3* + HN(CH3)2*", "face": "D0₂₃-ZrAl₃(110)", "about": "Part of a network of reactions for the thermal atomic layer deposition of ZrAl3 on itself. The slab was cut from the crystal at rev-vdW-DF2's lattice (a = 4.007, c = 17.296 Å), and is 8.6 Å thick, with its lowest 57% of atoms held and Al outermost. In rev-vdW-DF2 it had the lowest surface energy of 26 endings of 5 low-index faces that aren't polar, each in its smallest cell, at chemical potentials midway between those of the film's equilibria with its two neighbouring solids. In rev-vdW-DF2's tests of this slab with Cl, CO and an adatom, a finer k-mesh than the energies' moved an energy of adsorption by up to 0.03 eV (1.9%), a wider cell (where the site was the same) by 0.01 eV (0.7%), and more held layers by 0.05 eV (3.6%), where the percentages are of those energies' mean size. The film is taken to be this form of the crystal, though it may grow in another, or be amorphous.", "method": "Plane-wave PAW DFT in our DFT code. rev-vdW-DF2 made the structures and vibrations, from starts that learned potentials proposed, and r²SCAN+rVV10, optB88-vdW and RPBE are single points on those structures. optB88-vdW is close kin to rev-vdW-DF2, so their agreement shows little, and RPBE has no dispersion, so it binds large fragments too weakly. A star marks what is adsorbed. Each fragment is alone in its cell on a clean face, where a film that grows is crowded and rough. Energies are electronic, with no zero-point energy unless they say so. The slab is Al110Zr30, with its lowest 80 atoms held, in a cell of 2.45 nm² by 27.5 Å, with a dipole correction. Its k-mesh is 2×2 shifted for structures and 2×2 shifted for energies, which are extrapolated from a Gaussian smearing of 0.2 eV. Each energy had a search for lower electronic states. rev-vdW-DF2's also tested for a magnet, and the other methods have spin only where it found one. Wavenumbers are with the slab held still, so by the reduced mass the stretch of a bond to one of its atoms is too low, by up to about half where that atom is much the lighter. Reactants and products are each at their lowest found, and apart, from runs that aren't among those timed here. For a metal complex that any cycle doses, a whole silane, H2, O2, O3 and N2O, that is only among the forms in which it lands from the gas. Atoms count as bonded within 1.22 times the sum of their covalent radii plus 0.1 Å, and hollows of different stacking aren't told apart.", "search": "The learned potential PET-MAD began 18 scans and 40 guesses with the bonds half made, and refined the lowest, which it also tried at 24 other places. Another learned potential climbed from 32 copies of the lowest tops. DFT tried 4 of the lowest paths, and a lower one may exist. Moves between sites and conformers are taken to be faster than the step. One calculator jumped between all these structures, which is the likely cause of any warning on its trajectory's energy.", "known_errors": ["Against 15 barriers of small molecules on Ru, Rh, Ir and NiAl, derived from measurements (three are those of functionals that match molecular beams, one of them RPBE), the mean absolute error was 0.41 eV (46% of the mean size) in rev-vdW-DF2, 0.50 (55%) in r²SCAN+rVV10, 0.35 (39%) in optB88-vdW and 0.16 (18%) in RPBE. On average rev-vdW-DF2 put the 7 from the gas 0.56 eV (77%) too low, the 5 splittings on the surface 0.29 eV (31%) too low and the 3 recombinations 0.28 eV (22%) too high. In rev-vdW-DF2, 29 differences between them of over 0.2 eV (0.87 on average) were 58% off, and 86% had the right sign. So rev-vdW-DF2 missed our pass mark (0.2 eV and 25%, with differences under 50% off and 85% right in sign). RPBE met it. Trends between faces are barely tested. No measured case had a halogen, a precursor or a large ligand, or was on Mo or a silicide.", "In all 26 whole reactions that were checked against tabulated enthalpies (of metal halides, carbonyls and RuO₄), all four methods put the way from the gaseous precursor to the film too far uphill, by a mean 1.6 to 1.9 eV a molecule (47% to 57% of the mean size). Their spread doesn't show this error, and how it's shared among the steps is unknown.", "A random 162 steps were searched again on PET-MAD alone, about three times as hard and from another seed. In rev-vdW-DF2 its top was over 0.1 eV lower (about 14% of a typical barrier) in 24, and that much higher in 11. Only 10 of the lower ones were converged saddles that lead to the products, and those were at most 0.5 eV lower.", "As a test of the program alone, VASP made r²SCAN+rVV10 single points on the same structures for 1099 steps of smaller fragments without spin. Its barriers differed from our DFT code's by a mean 0.004 eV (0.6% of their mean size), and by at most 0.03."], "outcome": "The top is a saddle that was converged on DFT's forces, with a negative curvature along its mode. DFT relaxations from its two sides gave the structures before and after it. Those could stop at 0.05 eV/Å, so either may be a shelf and no true minimum.", "top_above_the_reactants_eV": {"rev-vdW-DF2": 1.24, "r²SCAN+rVV10": 1.3, "optB88-vdW": 1.36, "RPBE": 1.3, "range": "0.12 eV, 9% of their mean size (0.12 eV without RPBE)"}, "reaction_energy_eV": {"rev-vdW-DF2": -0.47, "r²SCAN+rVV10": -0.53, "optB88-vdW": -0.34, "RPBE": -0.83, "range": "0.49 eV, 90% of their mean size (0.19 eV without RPBE)", "signs": "agree"}, "rates": {"about": "By transition-state theory, at kT/h over the highest in free energy of the top and the two sides, with no tunnelling, diffusion or count of equivalent paths. Where two fragments meet, a constant is per site, and is to be multiplied by both coverages. The adsorbate's atoms vibrate harmonically on a rigid slab, with imaginary modes and those under 50 cm⁻¹ raised to that, which understates the entropy of what is loosely bound.", "°C": [200, 300, 400], "forward": {"rev-vdW-DF2_zero_point_change_to_the_top_eV": -0.08, "rev-vdW-DF2_prefactor_over_the_top_at_300_°C_per_s": "1.3e+13", "log10_rate_constant_per_s": {"rev-vdW-DF2": [0.7, 2.9, 4.5], "r²SCAN+rVV10": [0.1, 2.4, 4.1], "optB88-vdW": [-0.6, 1.9, 3.6], "RPBE": [0.0, 2.4, 4.0], "range": [1.3, 1.0, 0.9], "range_without_RPBE": [1.3, 1.0, 0.9]}}, "backward": {"rev-vdW-DF2_zero_point_change_to_the_top_eV": -0.23, "rev-vdW-DF2_prefactor_over_the_top_at_300_°C_per_s": "3.7e+11", "log10_rate_constant_per_s": {"rev-vdW-DF2": [-4.3, -1.5, 0.5], "r²SCAN+rVV10": [-5.6, -2.6, -0.4], "optB88-vdW": [-4.2, -1.4, 0.6], "RPBE": [-8.7, -5.2, -2.6], "range": [4.5, 3.8, 3.2], "range_without_RPBE": [1.4, 1.2, 1.0]}}}, "in_rev-vdW-DF2": {"apart": {"Zr(N(CH3)2)4*": "Zr to 4 Al and 1 Zr; N to 1 Al (×2)", "H*": "H to 2 Al", "Zr(N(CH3)2)3*": "Zr to 4 Al and 1 Zr; N to 1 Al (×2)", "HN(CH3)2*": "N to 1 Al"}, "along_the_path": {"before": {"eV_against_the_top_on_the_structures_mesh": -0.93, "parting_Zr1–N24_Å": 2.64, "forming_N24–H38_Å": 2.73, "bonded": "Zr to 5 Al; N to 1 Al (×3); H to 1 Al and 1 Zr"}, "top": {"eV_against_the_top_on_the_structures_mesh": 0.0, "parting_Zr1–N24_Å": 4.0, "forming_N24–H38_Å": 1.51, "bonded": "Zr to 5 Al; N to 1 Al (×3); H to 1 Zr"}, "after": {"eV_against_the_top_on_the_structures_mesh": -0.91, "parting_Zr1–N24_Å": 5.25, "forming_N24–H38_Å": 1.03, "bonded": "Zr to 5 Al; N to 1 Al (×2)"}}, "at_the_top": {"bonds_to_the_slab_Å": {"Zr1–Al(s)": [2.91, 2.96, 3.02, 3.08, 3.19], "N6–Al(s)": [2.05], "N24–Al(s)": [2.02], "N33–Al(s)": [2.0], "H38–Zr(s)": [2.31]}, "own_bonds_Å": {"Zr1–N6": 2.29, "C2–N6": 1.48, "N6–C7": 1.47, "Zr1–N15": 2.04, "C11–N15": 1.45, "Zr1–C16": 2.73, "N15–C16": 1.46, "C20–N24": 1.45, "N24–C25": 1.45, "Zr1–N33": 2.32, "C29–N33": 1.47, "N33–C34": 1.48}, "bader_charge_e": -1.28, "bader_charges_e": {"Zr1": 1.74, "C2": 0.28, "N6": -1.36, "C7": 0.29, "C11": 0.34, "N15": -1.15, "C16": 0.31, "C20": 0.33, "N24": -1.21, "C25": 0.32, "C29": 0.3, "N33": -1.37, "C34": 0.29}, "work_function_eV": {"clean": 4.21, "with_it": 3.41}, "d_band_centre_of_the_bonded_atoms_when_clean_eV": 1.24, "largest_move_of_a_slab_atom_Å": 0.26, "wavenumbers_cm-1": "1222i 58 68 72 75 91 104 109 123 132 138 146 149 179 188 192 199 207 212 226 227 236 239 246 250 256 263 268 275 296 315 318 327 346 384 404 456 473 479 512 870 884 891 895 910 930 1012 1019 1029 1043 1055 1063 1071 1074 1083 1096 1105 1110 1122 1123 1144 1151 1190 1199 1200 1229 1372 1374 1378 1380 1387 1397 1404 1406 1407 1410 1413 1417 1421 1426 1429 1431 1434 1436 1440 1446 1450 1454 1462 1472 2808 2847 2865 2865 2868 2872 2880 2883 2884 2902 2908 2909 2912 2915 2922 2931 2934 2936 2975 2984 2993 2995 3010 3016", "structure_Å": "Zr1 0.00 0.00 1.57; C2 -0.65 -2.59 3.13; H3 -1.60 -2.08 2.91; H4 -0.36 -2.36 4.17; H5 -0.83 -3.68 3.07; N6 0.39 -2.17 2.18; C7 1.68 -2.67 2.70; H8 1.63 -3.77 2.84; H9 2.49 -2.46 2.00; H10 1.92 -2.22 3.68; C11 -2.13 2.11 3.06; H12 -2.87 1.85 3.84; H13 -1.64 3.05 3.37; H14 -2.65 2.28 2.11; N15 -1.15 1.05 2.89; C16 -0.54 0.66 4.16; H17 -1.26 0.15 4.83; H18 0.30 -0.05 4.00; H19 -0.11 1.53 4.70; C20 -4.10 -0.66 2.83; H21 -5.10 -0.93 3.22; H22 -4.17 0.33 2.34; H23 -3.42 -0.55 3.69; N24 -3.62 -1.65 1.89; C25 -3.82 -3.00 2.40; H26 -4.90 -3.27 2.39; H27 -3.27 -3.74 1.80; H28 -3.47 -3.09 3.45; C29 3.12 0.33 2.57; H30 2.85 0.14 3.62; H31 4.05 0.93 2.57; H32 3.34 -0.63 2.08; N33 2.05 1.05 1.86; C34 1.93 2.38 2.50; H35 1.13 2.98 2.03; H36 2.87 2.94 2.40; H37 1.71 2.27 3.58; H38 -4.54 -1.46 0.71; Al(s) -0.17 -0.11 -1.33; Al(s) -0.01 -2.64 0.23; Al(s) -2.53 -1.17 0.26; Al(s) 2.22 1.12 -0.13; Al(s) -0.26 2.54 -0.35; Zr(s) -4.80 -2.13 -1.49"}}, "notes": ["Whatever has over nine atoms other than H is in a wider cell than the rest. Each energy is taken against its own cell's clean slab."], "run_times": ["a search for a fragment's poses with the learned potential PET-MAD (177 atoms): 3,197 s on 16 vCPUs (Intel Xeon).", "a search for a step's saddles with the learned potential PET-MAD (178 atoms): 4,266 s on 16 vCPUs (AMD EPYC).", "rev-vdW-DF2 search for a saddle and its ends in our DFT code, with the learned potential PET-MAD choosing the steps, 2 runs (178 atoms): 1,745 to 2,891 s each on 16 vCPUs (AMD EPYC).", "rev-vdW-DF2 relaxation of a slab in our DFT code (140 atoms): 65 s on 16 vCPUs (AMD EPYC).", "rev-vdW-DF2 single point on a slab in our DFT code, with a search for lower electronic states, 3 runs (140 to 178 atoms): 54 to 543 s each on 16 vCPUs (AMD EPYC, Intel Xeon).", "r²SCAN+rVV10 single point on a slab in our DFT code, with a search for lower electronic states, 2 runs (140 to 178 atoms): 236 to 318 s each on 16 vCPUs (AMD EPYC, Intel Xeon).", "optB88-vdW single point on a slab in our DFT code, with a search for lower electronic states, 2 runs (140 to 178 atoms): 60 to 87 s each on 16 vCPUs (AMD EPYC, Intel Xeon).", "RPBE single point on a slab in our DFT code, with a search for lower electronic states, 2 runs (140 to 178 atoms): 33 to 146 s each on 16 vCPUs (AMD EPYC, Intel Xeon).", "searches for saddles and their ends with a learned potential, and not DFT (178 atoms): 30 s on one shared H100.", "rev-vdW-DF2 force constants of an adsorbate by finite differences in our DFT code, 7 runs (178 atoms): 1,025 to 3,125 s each on 16 vCPUs (AMD EPYC, Intel Xeon)."]}